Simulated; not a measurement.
{"formula": "Ba2AlSnS5", "space_group": "Cmc2_1", "property": "relaxed structure and formation energy", "method": {"name": "r²SCAN+rVV10", "program": "dft"}, "notes": ["A learned potential took the relaxation's first steps, and DFT finished it. No distortion of lower symmetry was looked for, except any that an order of spins or orbitals brings, so the crystal may be unstable against one.", "The values with spin–orbit coupling rest on a further run, with no atom moved and the spins started along c. All the others leave it out.", "The hull is built from a list of measured and predicted phases of these elements, in the same method. Most of those were relaxed by a learned potential and then loosely by DFT, which in a few left the potential's cell as it was.", "A label such as Ba1 counts that element's sites, in the structure's order.", "The formation energy is relative to bcc Ba, fcc Al, grey Sn and orthorhombic S₈.", "Our list of phases has no other structure of this formula, so none was compared."], "caution": "Some of these results are doubtful; see the notes after them.", "values": {"formation_energy_eV_per_atom": -1.607, "energy_above_hull_meV_per_atom": 75, "cohesive_energy_eV_per_atom": 4.61, "band_gap_eV": 0.0, "states_at_fermi_level_per_eV_per_atom": 0.14, "unenhanced_sommerfeld_coefficient_mJ_per_K2_per_mol_of_atoms": 0.33, "density_g_per_cm3": 4.16, "volume_Å3_per_atom": 25.74, "magnetic_order": "antiferromagnetic", "kind_of_order_is_decided_in_this_method": false, "net_moment_μB_per_formula_unit": 0.0, "formation_energy_with_spin_orbit_eV_per_atom": -1.605, "band_gap_with_spin_orbit_eV": 0.0, "states_at_fermi_level_with_spin_orbit_per_eV_per_atom": 0.14, "dimensions_of_bonding": 3, "is_polar": true, "nearest_neighbours_Å": {"Al–S": 2.21, "Sn–S": 2.5, "Ba–S": 3.1}, "neighbours": {"Ba1": "8 S at 3.13 to 3.44 Å", "Ba2": "7 S at 3.10 to 3.51 Å [1 more S at 3.98 Å]", "Al": "4 S (1 at 2.21, 1 at 2.30 and 2 at 2.35 Å) [AlS₄ tetrahedron, angles 103 to 117°]", "Sn": "6 S at 2.50 to 3.10 Å [SnS₆ octahedron, uneven bonds, angles 78 to 97°]", "S1": "2 Al at 2.35 Å (117° apart), 1 Sn at 3.10 Å and 1 Ba at 3.42 Å", "S2": "2 Sn at 2.67 Å (97° apart) and 3 Ba at 3.17 Å", "S3": "1 Al at 2.30 Å, 2 Sn at 2.82 Å and 3 Ba (2 at 3.44 and 1 at 3.51 Å)", "S4": "1 Sn at 2.50 Å and 4 Ba (2 at 3.12 and 2 at 3.13 Å)", "S5": "1 Al at 2.21 Å and 4 Ba (2 at 3.10 and 2 at 3.15 Å)"}, "shortest_distances_of_other_pairs_Å": {"Al–Sn": 3.64, "Ba–Al": 3.88}, "lowest_mixture_of_other_formulas": [{"formula": "Ba2Al2S5", "space_group": "C2/c", "share_of_atoms": 0.5, "formation_energy_eV_per_atom": -1.918, "structure_is_by_analogy": true}, {"formula": "Ba2SnS4", "space_group": "P2_1/c", "share_of_atoms": 0.194, "formation_energy_eV_per_atom": -1.707, "structure_is_from": "the Materials Project"}, {"formula": "BaSn2S3", "space_group": "P2_1/m", "share_of_atoms": 0.167, "formation_energy_eV_per_atom": -1.204, "structure_is_from": "the Materials Project"}, {"formula": "BaSnS3", "space_group": "Pnma", "share_of_atoms": 0.139, "formation_energy_eV_per_atom": -1.373, "structure_is_from": "the Materials Project"}], "energy_above_that_mixture_meV_per_atom": 75}, "structure": {"cell": {"a": 4.007, "b": 17.996, "c": 12.853}, "sites": [["Ba", "4a", 0, 0.1134, 0], ["Ba", "4a", 0, 0.1308, 0.363], ["Al", "4a", 0, 0.4434, 0.2538], ["Sn", "4a", 0, 0.2097, 0.6547], ["S", "4a", 0, 0.0376, 0.6622], ["S", "4a", 0, 0.289, 0.0177], ["S", "4a", 0, 0.3208, 0.3032], ["S", "4a", 0, 0.3478, 0.6791], ["S", "4a", 0, 0.4971, 0.9045]], "relaxed_in": "r²SCAN+rVV10", "before_relaxation": {"source": "a calculated one from the Alexandria database", "space_group": "Cmc2_1", "cell": {"a": 4.046, "b": 18.205, "c": 13.109}, "sites": [["Ba", "4a", 0, 0.114, 0], ["Ba", "4a", 0, 0.13, 0.3588], ["Al", "4a", 0, 0.4423, 0.2542], ["Sn", "4a", 0, 0.2082, 0.6519], ["S", "4a", 0, 0.0386, 0.6635], ["S", "4a", 0, 0.2897, 0.0152], ["S", "4a", 0, 0.3206, 0.3002], ["S", "4a", 0, 0.3471, 0.6767], ["S", "4a", 0, 0.498, 0.9023]]}}, "notes_on_the_results": {"notes": ["The states at the Fermi level are averaged over about 0.1 eV. Its bands overlap so little that this average may be what gives it most of them, so they and the Sommerfeld coefficient are only rough.", "Through its 8 S, Ba1 shares faces with 2 Ba, edges with 4 Ba, 2 Al and 3 Sn, and corners with 4 Ba, 2 Al and 3 Sn. Through its 7 S, Ba2 shares faces with 2 Ba, edges with 4 Ba and 3 Sn, and corners with 4 Ba, 3 Al and 2 Sn. Through its 4 S, Al shares edges with 2 Ba and 2 Sn, and corners with 5 Ba and 2 Al (Al–S–Al 117°). Through its 6 S, Sn shares edges with 6 Ba, 2 Al and 2 Sn, and corners with 5 Ba.", "The magnetic order is undecided, since the lowest states are too close to rank with confidence. Only some starts reach its moments, and DFT often gives such a metal moments that the real one lacks, so this one's may not be real.", "Any gap is under 0.05 eV, as the valence and conduction bands touch or nearly do.", "With spin–orbit coupling it has no gap, as the valence and conduction bands touch. Without it there is none, as they overlap by at least 0.02 eV.", "Its bands, in r²SCAN+rVV10, touch or overlap only slightly, and that functional can close a real gap."], "on_the_method": {"known_error": "On compounds with a large volume per atom in our tests, it missed measured formation enthalpies by 0.06 eV per atom and volumes by 1.7% on average. Its competing phases and elements may have used any of our builds. Put on one zero, their energies agreed within 0.13 meV per atom in nine of ten, but about one magnetic run in fifty ended in another state."}}, "run_times": {"relaxation_and_ground_state": ["The learned potential PET-MAD, first guess at the structure, which DFT may not use (18 atoms): 17 s on 4 vCPUs (AMD EPYC).", "r²SCAN+rVV10 single point (18 atoms, 20 k-points, spin-polarised): 26 s on 4 vCPUs (AMD EPYC).", "r²SCAN+rVV10 single point, 12 runs: from 12 s (18 atoms, 80 k-points, light settings) to 64 s (36 atoms, 96 k-points, spin-polarised) on 16 vCPUs (AMD EPYC), summing to 5.4 min.", "r²SCAN+rVV10 relaxation, 2 runs (18 atoms, 7 steps): 32 s (120 k-points) and 53 s (80 k-points, spin-polarised) on 16 vCPUs (AMD EPYC).", "r²SCAN+rVV10 single point with band energies, 3 runs (36 atoms, 96 k-points, spin-polarised): from 68 s (bands at 14 k-points) to 3.2 min (bands at 86 k-points) on 16 vCPUs (AMD EPYC), summing to 5.7 min.", "r²SCAN+rVV10 single point with density of states (36 atoms, 24 k-points, 192-point k-mesh for the density of states, spin-polarised): 2.5 min on 16 vCPUs (AMD EPYC).", "r²SCAN+rVV10+SOC single point with density of states, 2 runs (36 atoms, 24 k-points, 192-point k-mesh for the density of states): 29 to 34 min each on 16 vCPUs (AMD EPYC).", "r²SCAN+rVV10+SOC single point with band energies, 2 runs (36 atoms, 24 k-points, bands at 15 k-points): 95 s each on 16 vCPUs (AMD EPYC).", "Together these used 22 vCPU-hours."]}}